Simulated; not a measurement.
{"material": "amorphous Zr₀.₈Mg₀.₂O₁.₅₄N₀.₁₇ on GaN", "family": "amorphous insulators on GaN and silicon carbide", "design": {"channel": "GaN", "host": "Zr", "guest": "Mg", "share": 0.2, "nitrogen": 0.1}, "what": "one cell of amorphous Zr₀.₈Mg₀.₂O₁.₅₄N₀.₁₇", "formula": "Mg8Zr31N6O61", "method": "Quenched from the melt with the learned potential PET-MAD, which also gave the vibrations, and relaxed with its cell in r²SCAN (our DFT code). The gap with vibrations is from one snapshot, so its difference from the gap at rest is noisy. A gap is at Γ. It passes over one filled level for every 20 anions, and up to as many empty ones that are spread over fewer than ten atoms. The optical permittivity is from r²SCAN in VASP.", "check_against_measurements": {"summary": "Barriers for holes were compared with 18 photoemission values from three groups, mostly of simple oxides on GaN. A change of insulator within one group's values was 0.63 eV off, against 1.03 eV for predicting no change, but among the metal oxides alone it was hardly better than predicting no change. Barriers for electrons failed the same check (1.6 eV off, no better than no change), and oxynitrides, the interface's own dipole and the other properties are unchecked.", "properties": {"barrier for holes": {"bar": "missed, with an error in a change of 0.63 eV, where 0.5 was allowed and predicting no change gives 1.03", "least_change_taken_as_resolved": "0.65 eV"}}, "failed": {"barrier for electrons": "an error in a change of 1.63 eV, against a bar of 0.50 and 1.60 for predicting no change"}}, "known_limit": "Against 12 measured cases on GaN and SiC, ten of this method's conduction edges were within about 0.8 eV, as often high as low. MgO's was about 3 eV too low, and that of an oxide of Al and Ti 1.5 eV too high. So a change in the barrier for electrons between insulators was no better than predicting none.", "caveats": ["By our own rule, a cell is partly crystallised if its cations' strongest Bragg peak is over half a perfect crystal's. Glassy ones have 0.15 to 0.4 of it, and some lie between.", "The hybrid's gaps of these glasses can miss those of real films by about 2 eV either way. Silica's is 9.9 eV against a measured 8.9 (Afanas'ev and Stesmans, 2000), and MgO's barriers on GaN are 2.3 eV for holes and 0.1 for electrons, against a measured 1.2 and 2.8 (Supardan and colleagues, 2019)."], "quench_ps": 14.4, "partly_crystallised": false, "density_g_cm3": 4.952, "optical_permittivity_zz": 4.48, "gap_ev": {"r2scan": 3.812, "hse06": 4.724, "dielectric_dependent_pbe0": 5.253, "dielectric_dependent_pbe0_with_vibrations": 5.018}, "cations": {"Mg": {"anions_around": 4.875, "median_bond_angstrom": 2.041}, "Zr": {"anions_around": 6.387, "median_bond_angstrom": 2.133}}, "largest_force_left_ev_angstrom": 0.036, "structure_from_learned_potential": {"lattice_angstrom": [[11.113, 0.0, 0.0], [0.0, 11.113, 0.0], [0.0, 0.0, 11.113]], "sites_fractional": [["Zr", 0.3031, 0.2081, 0.8826], ["Zr", 0.8354, 0.1415, 0.5395], ["Mg", 0.8921, 0.9487, 0.8127], ["Zr", 0.1038, 0.2079, 0.387], ["O", 0.5268, 0.6473, 0.5126], ["Zr", 0.5006, 0.5111, 0.7847], ["O", 0.1143, 0.9183, 0.6473], ["Zr", 0.2764, 0.2999, 0.1844], ["O", 0.4199, 0.3994, 0.2715], ["O", 0.8807, 0.2694, 0.6807], ["O", 0.4685, 0.8952, 0.4363], ["Zr", 0.526, 0.2109, 0.639], ["O", 0.659, 0.1549, 0.5265], ["Zr", 0.9267, 0.5857, 0.5685], ["O", 0.0243, 0.8492, 0.8743], ["O", 0.4516, 0.1062, 0.9417], ["O", 0.3795, 0.5008, 0.6402], ["O", 0.3488, 0.1864, 0.6984], ["O", 0.6633, 0.0987, 0.0295], ["Zr", 0.9425, 0.9753, 0.2629], ["O", 0.443, 0.3387, 0.8781], ["Zr", 0.9, 0.6773, 0.2919], ["N", 0.6695, 0.5091, 0.8663], ["N", 0.2593, 0.4601, 0.0926], ["O", 0.0804, 0.0303, 0.3756], ["Zr", 0.5761, 0.2694, 0.987], ["Zr", 0.6949, 0.7989, 0.069], ["Zr", 0.8295, 0.8595, 0.5293], ["O", 0.5822, 0.6642, 0.0414], ["Mg", 0.8239, 0.1776, 0.0559], ["Mg", 0.6546, 0.6106, 0.378], ["O", 0.7313, 0.8784, 0.8683], ["O", 0.3605, 0.9587, 0.197], ["O", 0.977, 0.8247, 0.3852], ["O", 0.8688, 0.0019, 0.6483], ["O", 0.9258, 0.5157, 0.3903], ["Mg", 0.0502, 0.3238, 0.6973], ["O", 0.0735, 0.6931, 0.5386], ["O", 0.5372, 0.8956, 0.9917], ["Zr", 0.5993, 0.0137, 0.8505], ["Mg", 0.0712, 0.4889, 0.1496], ["O", 0.9191, 0.251, 0.4119], ["O", 0.2416, 0.8022, 0.9608], ["O", 0.0629, 0.5779, 0.9793], ["Mg", 0.2311, 0.8358, 0.1475], ["Zr", 0.2142, 0.5798, 0.5895], ["O", 0.1062, 0.3365, 0.2545], ["Zr", 0.8348, 0.3735, 0.3042], ["O", 0.0654, 0.4716, 0.611], ["N", 0.3912, 0.5747, 0.9204], ["Zr", 0.5606, 0.2785, 0.3022], ["O", 0.467, 0.2208, 0.1373], ["O", 0.2934, 0.7543, 0.5724], ["O", 0.4913, 0.6109, 0.2952], ["O", 0.9188, 0.0832, 0.9271], ["Zr", 0.7519, 0.3604, 0.7762], ["Zr", 0.4393, 0.7868, 0.2925], ["O", 0.476, 0.3009, 0.4787], ["O", 0.8555, 0.8313, 0.1656], ["O", 0.8295, 0.5175, 0.7041], ["N", 0.8125, 0.0038, 0.4047], ["O", 0.7972, 0.6855, 0.456], ["O", 0.2758, 0.0012, 0.5066], ["Zr", 0.1572, 0.8502, 0.4672], ["O", 0.3738, 0.7228, 0.126], ["Zr", 0.2121, 0.5074, 0.9138], ["Zr", 0.509, 0.0314, 0.1308], ["N", 0.0705, 0.9111, 0.1171], ["O", 0.187, 0.6345, 0.7713], ["O", 0.2766, 0.1918, 0.3356], ["O", 0.7622, 0.3243, 0.966], ["O", 0.6692, 0.4271, 0.3724], ["Zr", 0.1855, 0.8132, 0.7844], ["O", 0.5774, 0.4267, 0.0923], ["Zr", 0.4202, 0.7567, 0.9357], ["Mg", 0.6253, 0.9911, 0.4248], ["O", 0.3733, 0.8419, 0.773], ["Zr", 0.2081, 0.0779, 0.6478], ["N", 0.8217, 0.6784, 0.9742], ["Zr", 0.997, 0.7486, 0.0276], ["O", 0.9613, 0.1264, 0.1588], ["O", 0.8706, 0.7427, 0.6774], ["O", 0.8872, 0.4501, 0.1482], ["Zr", 0.7484, 0.6741, 0.8011], ["O", 0.5271, 0.0179, 0.6901], ["O", 0.046, 0.6609, 0.192], ["Zr", 0.0722, 0.0568, 0.0122], ["O", 0.56, 0.6998, 0.7621], ["O", 0.7384, 0.6328, 0.2143], ["O", 0.5332, 0.0958, 0.3136], ["O", 0.6561, 0.8624, 0.5603], ["Zr", 0.438, 0.4859, 0.4541], ["O", 0.5939, 0.8745, 0.2168], ["O", 0.1085, 0.2071, 0.574], ["Mg", 0.365, 0.0408, 0.3637], ["O", 0.1754, 0.3443, 0.8319], ["O", 0.2554, 0.7988, 0.3272], ["Zr", 0.7378, 0.5174, 0.0462], ["O", 0.5988, 0.3779, 0.6753], ["O", 0.6399, 0.1944, 0.8048], ["O", 0.2167, 0.1849, 0.0485], ["Zr", 0.4819, 0.8032, 0.6074], ["O", 0.2708, 0.5182, 0.4298], ["O", 0.7243, 0.254, 0.2174], ["Zr", 0.4295, 0.5409, 0.1239], ["O", 0.1866, 0.0664, 0.8382]]}, "structure_after_r2scan": {"lattice_angstrom": [[11.189, -0.073, -0.137], [-0.073, 11.138, -0.013], [-0.137, -0.013, 10.986]], "sites_fractional": [["Zr", 0.3088, 0.2077, 0.8759], ["Zr", 0.8367, 0.1425, 0.5442], ["Mg", 0.8865, 0.9524, 0.823], ["Zr", 0.0793, 0.2004, 0.3593], ["O", 0.505, 0.6746, 0.4823], ["Zr", 0.5009, 0.511, 0.7843], ["O", 0.111, 0.9206, 0.641], ["Zr", 0.2708, 0.2933, 0.1791], ["O", 0.4107, 0.3936, 0.2681], ["O", 0.8814, 0.2705, 0.6903], ["O", 0.4697, 0.9051, 0.4389], ["Zr", 0.5251, 0.2109, 0.6329], ["O", 0.6611, 0.1572, 0.5283], ["Zr", 0.929, 0.5876, 0.5741], ["O", 0.032, 0.8649, 0.8798], ["O", 0.453, 0.1016, 0.9399], ["O", 0.3847, 0.5077, 0.6324], ["O", 0.3488, 0.1881, 0.6907], ["O", 0.6664, 0.0959, 0.0339], ["Zr", 0.9452, 0.9676, 0.2645], ["O", 0.4476, 0.3356, 0.8796], ["Zr", 0.9006, 0.6726, 0.293], ["N", 0.6707, 0.5091, 0.8659], ["N", 0.2565, 0.4538, 0.082], ["O", 0.0853, 0.0168, 0.3805], ["Zr", 0.5807, 0.2636, 0.9911], ["Zr", 0.6922, 0.7955, 0.0758], ["Zr", 0.8327, 0.861, 0.5337], ["O", 0.5792, 0.6619, 0.038], ["Mg", 0.8312, 0.1783, 0.0703], ["Mg", 0.6548, 0.6113, 0.376], ["O", 0.7276, 0.8802, 0.8692], ["O", 0.3619, 0.9563, 0.1954], ["O", 0.973, 0.8209, 0.3856], ["O", 0.8676, 0.0041, 0.6568], ["O", 0.9248, 0.5169, 0.3954], ["Mg", 0.051, 0.3225, 0.687], ["O", 0.0764, 0.6926, 0.5343], ["O", 0.5399, 0.8933, 0.9981], ["Zr", 0.595, 0.0111, 0.852], ["Mg", 0.0704, 0.4902, 0.145], ["O", 0.9117, 0.263, 0.4217], ["O", 0.2457, 0.8196, 0.9647], ["O", 0.0626, 0.5806, 0.975], ["Mg", 0.2342, 0.8319, 0.1547], ["Zr", 0.2168, 0.5871, 0.5907], ["O", 0.107, 0.3414, 0.2447], ["Zr", 0.8284, 0.3768, 0.3088], ["O", 0.07, 0.4791, 0.6211], ["N", 0.3876, 0.5752, 0.9161], ["Zr", 0.5578, 0.2802, 0.3014], ["O", 0.4662, 0.2174, 0.1354], ["O", 0.2902, 0.7642, 0.5884], ["O", 0.4965, 0.5974, 0.2854], ["O", 0.9297, 0.0812, 0.95], ["Zr", 0.7508, 0.3586, 0.7782], ["Zr", 0.4432, 0.7756, 0.3102], ["O", 0.4733, 0.3035, 0.4751], ["O", 0.8567, 0.8287, 0.1642], ["O", 0.8243, 0.5167, 0.7015], ["N", 0.8177, 0.0049, 0.4097], ["O", 0.7976, 0.6852, 0.4577], ["O", 0.2825, 0.9971, 0.5094], ["Zr", 0.155, 0.8513, 0.4656], ["O", 0.3723, 0.7159, 0.1326], ["Zr", 0.2075, 0.5065, 0.9064], ["Zr", 0.5094, 0.0279, 0.135], ["N", 0.0724, 0.9098, 0.1235], ["O", 0.1885, 0.6469, 0.7736], ["O", 0.2591, 0.1827, 0.3261], ["O", 0.764, 0.3231, 0.9695], ["O", 0.6676, 0.4288, 0.3759], ["Zr", 0.1983, 0.8258, 0.7788], ["O", 0.5781, 0.4242, 0.0952], ["Zr", 0.4171, 0.7573, 0.9484], ["Mg", 0.6292, 0.9896, 0.421], ["O", 0.3869, 0.8456, 0.7841], ["Zr", 0.2028, 0.0837, 0.633], ["N", 0.8202, 0.6796, 0.9749], ["Zr", 0.9949, 0.7472, 0.0264], ["O", 0.961, 0.1408, 0.2076], ["O", 0.8776, 0.7415, 0.6829], ["O", 0.885, 0.4558, 0.1528], ["Zr", 0.7478, 0.6732, 0.7965], ["O", 0.526, 0.0111, 0.6837], ["O", 0.0445, 0.661, 0.1916], ["Zr", 0.0923, 0.0299, 0.9912], ["O", 0.5661, 0.6905, 0.7417], ["O", 0.7359, 0.6352, 0.2134], ["O", 0.5327, 0.0983, 0.3154], ["O", 0.6618, 0.8607, 0.561], ["Zr", 0.4302, 0.4905, 0.4436], ["O", 0.5951, 0.869, 0.2275], ["O", 0.096, 0.2046, 0.5588], ["Mg", 0.3603, 0.0399, 0.3606], ["O", 0.1794, 0.3404, 0.824], ["O", 0.2619, 0.7956, 0.3342], ["Zr", 0.7359, 0.5173, 0.0469], ["O", 0.596, 0.3764, 0.6768], ["O", 0.6382, 0.1903, 0.8046], ["O", 0.2167, 0.1757, 0.0373], ["Zr", 0.4827, 0.8216, 0.6112], ["O", 0.2666, 0.5301, 0.424], ["O", 0.7196, 0.2564, 0.217], ["Zr", 0.428, 0.5339, 0.1181], ["O", 0.2, 0.0544, 0.8249]]}, "run_times": ["r²SCAN and HSE06 on the channel's crystal in our DFT code (4 atoms): 11 s on 16 vCPUs (Intel Xeon).", "melt, quench and vibrations of the glass with PET-MAD, 6 runs (106 atoms): 839 to 1,718 s each on 4 vCPUs (AMD EPYC, Intel Xeon).", "r²SCAN relaxation of the glass in our DFT code, 6 runs (106 atoms): 170 to 974 s each on 16 vCPUs (AMD EPYC, Intel Xeon).", "levels of the glass in our DFT code, once with HSE06 and twice with dielectric-dependent PBE0, 6 runs (106 atoms): 231 to 317 s each on 16 vCPUs (AMD EPYC).", "melt and quench of the insulator on the channel with PET-MAD, 10 runs (285 atoms): 745 to 1,762 s each on 16 vCPUs (AMD EPYC, Intel Xeon).", "r²SCAN relaxation of the stack in our DFT code, 10 runs (375 atoms): 302 to 993 s each on 16 vCPUs (AMD EPYC, Intel Xeon)."]}